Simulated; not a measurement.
{"material": "amorphous SiO₂/largely crystalline HfO₂ with an oxide layer of 75% Gd and 25% Lu", "family": "dipole layers between amorphous silica and largely crystalline hafnia", "design": {"dopant": "Gd", "codopant": "Lu", "share": 25}, "added_cations_1e14_per_cm2": {"Gd": 5.44, "Lu": 1.81}, "method": "Learned potentials made this structure. NEP89 quenched the two films, and PET-MAD relaxed them, and then, with every mass set to 25 u, melted the middle of the stack at 5000 K, held it at 3200 K for 4.5 ps, cooled it to 1400 K in 9 ps and then to 100 K, and relaxed it. r²SCAN in VASP at 420 eV (PAW, Γ point, dipole correction) then relaxed it for up to 12 steps, towards 0.12 eV/Å. Atoms tagged 0 stayed where the potentials put them, and those tagged 2 moved as one body. A threshold shift is the vacuum step of a blank, which is the same stack with a layer of HfO₂, less this stack's. The learned potential is poor for open 4f shells, so it melted Y in place of Gd, and only the DFT relaxation tells the two apart. There Gd is trivalent, with its 4f electrons held in the core, so their levels are left out of the gap. Our DFT code has no PAW file of Eu, Gd or Yb with 4f in the core, so VASP calculated these cells. The undoped ones are our DFT code's.", "check_against_measurements": "This method missed its check: for six elements, differences between mean shifts were 0.32 V off, where 0.25 was allowed and predicting no change gives 0.44. That supports a large change's direction, and not its size. The other quantities are unchecked. Measured with Gd alone, in other stacks: about −0.35 V from a cap of unknown dose, though +0.11 V without the gate's silicon overlayer (Caraveo-Frescas et al., Applied Physics Letters, 2012). No measured shift was compared for Lu.", "limits": "There is no silicon channel, gate metal or fixed charge, and the layer was put at the interface by hand. The potentials have no explicit long-range electrostatics. PET-MAD's energies favour large dipoles more than r²SCAN's do, so it probably exaggerates differences between layers. The slab's free faces can set its gap. The melt's height is fixed by an assumed volume for each oxide, which the added thickness mostly repeats.", "note": "This is one small glass. Its step scatters from glass to glass by 0.6 to 1.2 V, depending on the layer, so only the mean of many is a prediction. A state's shares are of its weight inside VASP's PAW spheres, and another division would give other shares.", "zero_of_the_shifts": "The blank only adds HfO₂ to HfO₂, which should shift nothing, yet its vacuum step lies 0.26 ± 0.05 V from that of the stack with no layer, for an unknown cause. So the zero of these shifts is unsure by about that much, and those from the blank were mostly more negative than the measured ones.", "threshold_shift_of_all_cells_V": {"mean": -0.464, "standard_error": 0.085, "cells": 128, "mean_from_the_stack_with_no_layer": -0.2}, "r2SCAN": {"vacuum_step_hafnia_less_silica_eV": -0.651, "slab_gap_eV": 4.281, "highest_filled_state_shares": {"Si": 0.0, "O": 0.95, "Hf": 0.05, "Lu": 0.0, "Gd": 0.0}, "lowest_empty_state_shares": {"Si": 0.06, "O": 0.23, "Hf": 0.08, "Lu": 0.03, "Gd": 0.6}, "threshold_shift_V": -1.182, "largest_force_left_eV_per_angstrom": 0.178, "dopants": {"Gd": {"effective_coordination_number": 4.95, "oxygen_bond_angstrom": 2.283, "share_of_its_oxygens_on_Si": 0.58, "share_of_its_oxygens_on_Hf": 0.46}, "Lu": {"effective_coordination_number": 5.9, "oxygen_bond_angstrom": 2.188, "share_of_its_oxygens_on_Si": 0.38, "share_of_its_oxygens_on_Hf": 0.62}}, "Si_O_Si_bridges": 41, "oxygens_on_one_Si": 14, "O_O_bonds": 0}, "structure_from_the_learned_potentials": {"cell_angstrom": [10.5, 10.5, 29.0], "elements": "Si O O O O Si O Si O O O O O O O O Si O O O O Si Si O Si Si Si Si O O O O O O O O O Si O O O Si Si O O O Si O Si Si Si Si O O Si O O O O O O O Si Si O O Si Si O Si O O Hf O O O Hf O O Hf O Hf Hf Hf O O O Hf Hf Hf O O O O O O O O O O O Hf O Hf Hf O O O Hf Hf O Hf O Hf O O O O O Hf Hf O O O O O Hf O O O O Hf Hf O Hf O O O O O O O Hf Hf O Lu O Gd O O O Gd Gd O Lu Gd O O O Gd O O O Gd", "tags": "11111001100110100000000001110111011111111100100110011011011010110000000121211111112121121212121212212222112111111121222221222111221221112222122211111111111111111111", "positions_angstrom": [[2.597, 9.447, 10.65], [5.238, 3.7, 10.923], [7.498, 8.347, 12.631], [2.784, 7.868, 10.507], [3.946, 10.301, 10.319], [8.188, 0.898, 6.718], [1.486, 5.811, 5.07], [5.57, 0.623, 16.136], [1.836, 6.211, 12.395], [5.612, 6.841, 7.066], [10.018, 4.666, 8.329], [0.041, 3.828, 11.319], [8.615, 4.408, 18.66], [2.063, 1.444, 7.69], [8.75, 9.058, 10.377], [3.98, 1.221, 5.741], [5.26, 0.381, 6.312], [0.76, 6.857, 7.385], [5.217, 0.581, 7.912], [10.128, 4.132, 5.822], [8.543, 2.496, 7.045], [6.962, 6.324, 7.865], [1.515, 7.2, 5.979], [6.756, 0.891, 5.906], [4.861, 9.972, 9.02], [2.297, 6.366, 10.872], [0.826, 2.576, 10.785], [0.839, 0.095, 12.734], [9.312, 0.175, 5.744], [3.591, 3.544, 12.841], [5.636, 7.256, 14.353], [3.526, 5.343, 10.674], [3.102, 7.544, 6.192], [7.546, 4.288, 11.547], [10.355, 8.342, 15.389], [0.674, 1.448, 11.962], [6.273, 9.46, 9.64], [2.635, 10.174, 15.122], [1.477, 10.136, 9.755], [0.224, 1.834, 9.428], [6.516, 5.546, 9.261], [7.983, 2.066, 15.16], [1.259, 4.335, 5.783], [4.125, 8.691, 8.327], [1.281, 5.888, 9.708], [7.865, 5.227, 6.999], [2.407, 1.551, 6.059], [5.967, 6.286, 11.814], [6.344, 5.035, 10.793], [0.943, 5.465, 8.206], [9.067, 4.085, 7.078], [7.757, 9.159, 9.071], [6.15, 9.636, 16.46], [0.387, 9.993, 7.608], [8.96, 8.542, 11.922], [7.98, 3.234, 14.013], [1.448, 0.438, 5.363], [10.01, 9.622, 12.706], [5.876, 1.345, 17.589], [7.754, 7.709, 8.297], [2.443, 2.898, 10.547], [8.077, 10.421, 8.064], [6.674, 7.0, 13.15], [3.578, 3.837, 11.248], [0.643, 8.482, 5.426], [5.111, 9.277, 5.987], [0.287, 9.986, 5.985], [4.492, 8.036, 6.87], [2.027, 2.975, 5.325], [0.948, 0.635, 8.61], [1.867, 4.512, 7.286], [1.424, 0.381, 14.237], [8.416, 9.762, 22.392], [0.838, 6.377, 20.062], [4.536, 9.755, 23.878], [6.366, 7.818, 18.317], [9.932, 0.99, 19.779], [9.033, 8.64, 17.959], [8.575, 2.493, 20.257], [2.3, 6.318, 18.403], [0.902, 7.87, 18.006], [7.375, 6.088, 18.708], [0.582, 1.001, 23.489], [4.886, 7.981, 19.838], [7.301, 1.013, 22.109], [8.737, 6.456, 20.176], [3.476, 6.318, 20.18], [5.833, 1.008, 23.503], [4.709, 4.449, 19.779], [3.173, 6.246, 22.398], [7.726, 5.941, 13.8], [1.727, 9.748, 23.916], [5.936, 6.125, 20.139], [4.536, 6.25, 23.88], [0.681, 0.963, 18.143], [1.728, 6.246, 23.917], [1.931, 9.99, 16.523], [6.981, 6.262, 23.93], [1.731, 2.747, 23.916], [0.284, 5.794, 14.745], [4.586, 4.506, 21.915], [0.584, 7.999, 23.493], [4.582, 1.003, 21.917], [0.583, 4.498, 23.492], [10.206, 6.68, 16.493], [3.361, 1.036, 18.349], [4.539, 2.758, 23.872], [0.652, 2.941, 19.665], [7.443, 2.746, 18.51], [10.104, 8.119, 19.766], [2.192, 2.984, 16.308], [2.129, 2.614, 18.224], [3.425, 2.731, 20.29], [10.246, 4.709, 19.776], [9.829, 1.013, 21.905], [5.919, 2.724, 19.855], [9.833, 8.007, 21.91], [4.586, 7.998, 21.92], [9.786, 9.762, 23.863], [5.832, 4.508, 23.505], [8.419, 6.262, 22.398], [3.643, 8.037, 18.214], [7.304, 8.01, 22.112], [6.982, 2.759, 23.925], [6.978, 9.76, 23.922], [8.612, 9.737, 20.224], [4.696, 1.053, 19.819], [3.533, 9.715, 20.315], [2.055, 0.998, 22.101], [9.787, 6.256, 23.871], [3.201, 4.432, 18.43], [8.417, 2.763, 22.394], [3.172, 9.749, 22.399], [8.503, 0.908, 18.175], [7.324, 9.681, 18.322], [0.666, 9.764, 20.093], [9.83, 4.51, 21.909], [2.059, 7.997, 22.108], [7.303, 4.515, 22.114], [2.055, 4.498, 22.103], [7.898, 3.002, 16.483], [9.789, 2.758, 23.865], [5.834, 8.006, 23.507], [3.171, 2.75, 22.394], [5.943, 9.894, 19.748], [0.947, 7.625, 13.674], [5.17, 4.199, 14.85], [5.851, 3.151, 13.151], [6.415, 1.432, 14.934], [8.272, 6.298, 16.787], [2.026, 9.616, 12.169], [10.194, 10.226, 16.485], [9.405, 4.954, 12.693], [9.782, 7.165, 12.146], [2.191, 9.739, 18.615], [4.428, 7.886, 15.985], [2.92, 8.683, 14.55], [3.02, 6.231, 16.326], [4.095, 0.422, 15.393], [2.927, 4.446, 15.023], [0.574, 5.257, 17.793], [9.057, 0.926, 15.143], [6.141, 4.585, 18.015], [7.032, 4.898, 15.652]]}, "structure_after_r2SCAN": {"cell_angstrom": [10.5, 10.5, 29.0], "elements": "Si O O O O Si O Si O O O O O O O O Si O O O O Si Si O Si Si Si Si O O O O O O O O O Si O O O Si Si O O O Si O Si Si Si Si O O Si O O O O O O O Si Si O O Si Si O Si O O Hf O O O Hf O O Hf O Hf Hf Hf O O O Hf Hf Hf O O O O O O O O O O O Hf O Hf Hf O O O Hf Hf O Hf O Hf O O O O O Hf Hf O O O O O Hf O O O O Hf Hf O Hf O O O O O O O Hf Hf O Lu O Gd O O O Gd Gd O Lu Gd O O O Gd O O O Gd", "tags": "11111001100110100000000001110111011111111100100110011011011010110000000121211111112121121212121212212222112111111121222221222111221221112222122211111111111111111111", "positions_angstrom": [[2.592, 9.435, 10.654], [5.312, 3.702, 10.777], [7.549, 8.413, 12.534], [2.82, 7.861, 10.55], [3.956, 10.29, 10.343], [8.188, 0.898, 6.718], [1.486, 5.811, 5.07], [5.693, 0.764, 15.927], [1.918, 6.096, 12.366], [5.612, 6.841, 7.066], [10.018, 4.666, 8.329], [0.142, 3.877, 11.209], [8.649, 4.451, 18.491], [2.063, 1.444, 7.69], [8.797, 9.091, 10.313], [3.98, 1.221, 5.741], [5.26, 0.381, 6.312], [0.76, 6.857, 7.385], [5.217, 0.581, 7.912], [10.128, 4.132, 5.822], [8.543, 2.496, 7.045], [6.962, 6.324, 7.865], [1.515, 7.2, 5.979], [6.756, 0.891, 5.906], [4.861, 9.972, 9.02], [2.363, 6.335, 10.841], [0.92, 2.628, 10.683], [0.81, 0.188, 12.678], [9.312, 0.175, 5.744], [3.639, 3.463, 12.652], [5.756, 7.194, 14.284], [3.613, 5.36, 10.576], [3.102, 7.544, 6.192], [7.619, 4.315, 11.462], [10.535, 8.404, 15.166], [0.926, 1.549, 11.904], [6.278, 9.465, 9.634], [2.814, 10.274, 14.908], [1.519, 10.128, 9.716], [0.216, 1.826, 9.414], [6.514, 5.541, 9.212], [8.159, 2.194, 14.975], [1.259, 4.335, 5.783], [4.125, 8.691, 8.327], [1.325, 5.905, 9.686], [7.865, 5.227, 6.999], [2.407, 1.551, 6.059], [6.029, 6.326, 11.724], [6.4, 5.044, 10.738], [0.943, 5.465, 8.206], [9.067, 4.085, 7.078], [7.764, 9.16, 9.059], [6.235, 9.779, 16.302], [0.387, 9.993, 7.608], [9.032, 8.676, 11.884], [8.103, 3.371, 13.851], [1.448, 0.438, 5.363], [9.876, 9.93, 12.589], [5.914, 1.569, 17.332], [7.754, 7.709, 8.297], [2.513, 2.947, 10.317], [8.077, 10.421, 8.064], [6.761, 7.047, 13.033], [3.658, 3.826, 11.083], [0.643, 8.482, 5.426], [5.111, 9.277, 5.987], [0.287, 9.986, 5.985], [4.492, 8.036, 6.87], [2.027, 2.975, 5.325], [0.948, 0.635, 8.61], [1.867, 4.512, 7.286], [1.468, 0.423, 14.168], [8.5, 9.811, 22.113], [0.94, 6.425, 19.836], [4.62, 9.804, 23.599], [6.457, 7.868, 18.074], [10.022, 1.038, 19.514], [9.168, 8.637, 17.696], [8.653, 2.494, 19.995], [2.382, 6.37, 18.191], [1.026, 7.942, 17.8], [7.449, 6.125, 18.493], [0.666, 1.05, 23.21], [4.992, 8.044, 19.6], [7.385, 1.062, 21.83], [8.841, 6.522, 19.915], [3.567, 6.359, 19.932], [5.917, 1.057, 23.224], [4.793, 4.512, 19.516], [3.258, 6.295, 22.119], [7.875, 6.046, 13.637], [1.811, 9.797, 23.638], [6.016, 6.191, 19.91], [4.62, 6.299, 23.601], [0.815, 0.991, 17.917], [1.812, 6.294, 23.638], [2.215, 9.962, 16.334], [7.065, 6.311, 23.652], [1.815, 2.796, 23.637], [0.349, 5.847, 14.612], [4.67, 4.554, 21.636], [0.668, 8.048, 23.214], [4.666, 1.052, 21.638], [0.667, 4.547, 23.213], [10.269, 6.783, 16.329], [3.461, 1.074, 18.115], [4.623, 2.806, 23.593], [0.71, 2.995, 19.387], [7.513, 2.786, 18.283], [10.22, 8.155, 19.525], [2.265, 2.995, 16.097], [2.234, 2.647, 18.011], [3.501, 2.787, 20.009], [10.322, 4.769, 19.516], [9.913, 1.062, 21.626], [5.999, 2.795, 19.638], [9.917, 8.056, 21.631], [4.67, 8.047, 21.641], [9.87, 9.811, 23.584], [5.917, 4.557, 23.226], [8.503, 6.31, 22.119], [3.72, 8.068, 18.03], [7.388, 8.059, 21.833], [7.066, 2.808, 23.646], [7.063, 9.808, 23.643], [8.688, 9.764, 19.946], [4.805, 1.12, 19.564], [3.641, 9.769, 20.064], [2.139, 1.047, 21.822], [9.871, 6.305, 23.592], [3.266, 4.498, 18.177], [8.501, 2.811, 22.115], [3.256, 9.798, 22.12], [8.587, 0.934, 17.903], [7.482, 9.679, 18.115], [0.738, 9.818, 19.854], [9.915, 4.559, 21.63], [2.144, 8.046, 21.829], [7.388, 4.564, 21.835], [2.14, 4.547, 21.824], [8.019, 3.1, 16.306], [9.873, 2.807, 23.586], [5.919, 8.054, 23.228], [3.256, 2.799, 22.115], [6.031, 9.969, 19.452], [1.176, 7.644, 13.581], [5.221, 4.164, 14.613], [5.957, 3.039, 12.965], [6.626, 1.482, 14.734], [8.365, 6.343, 16.612], [1.888, 9.572, 12.12], [10.384, 10.323, 16.217], [9.584, 5.049, 12.645], [9.979, 7.385, 12.135], [2.294, 9.787, 18.418], [4.505, 7.994, 15.844], [3.124, 8.813, 14.268], [3.036, 6.339, 16.085], [4.242, 0.6, 15.111], [2.975, 4.488, 14.782], [0.603, 5.352, 17.591], [9.299, 1.127, 14.906], [6.192, 4.658, 17.796], [7.057, 4.989, 15.436]]}, "run_times": ["melt and quench of 2 cells with the learned potential PET-MAD, 64 runs (164 atoms): 1,991 to 5,593 s each on 4 vCPUs (AMD EPYC, Intel Xeon).", "r²SCAN relaxation in VASP, 128 runs (164 atoms): 2,190 to 6,919 s each on 16 vCPUs (AMD EPYC, Intel Xeon).", "a step, with no result as it stopped with an error, 8 runs: 3,705 to 4,633 s each on 16 vCPUs (AMD EPYC, Intel Xeon)."]}